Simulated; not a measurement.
{"formula": "Ho2CrS4", "space_group": "Pca2_1", "property": "orbital make-up of the electronic states", "method": {"name": "r²SCAN, with Löwdin's projections of the states", "program": "our DFT code", "known_error": "In our tests on 61 crystals, our DFT code and VASP agreed within 0.05 eV on a centre and 1 point on a share nine times in ten, but another choice of orbitals often changes a share by 10 to 60% of itself, and typically moves a centre by 0.1 eV, or by 0.3 for an early metal's d and 0.7 for a metal's p."}, "notes": ["Our DFT code projects the states on free atoms' orbitals, made orthogonal by Löwdin's method, and our own script averages over energy, so counts and shares are approximate.", "A shell's centre is the mean energy of the middle 80% of its filled states, over all its element's atoms, and its marks are the means around their 10% and 90% points. Its count includes its share of the bonds, so a formally empty shell has one too.", "Energies are from the valence-band top, and states are counted down to −17 eV. A shell may have gaps between its marks, so its centre is a mean and needn't be a level. Weight in a distant band can pull a mark far out, and the centre too.", "The shares of the highest filled and the lowest empty state are means over any states that are degenerate with them. Those within 0.3 eV can differ, since a flatter band nearby can outweigh that state.", "The rest of the states lies in shells that aren't named, such as most elements' outer s, or in no orbital, as between the atoms. Most metals' empty p shells aren't projected on, so their neighbours' counts and shares take in part of that weight.", "The d shell of Ho is wide enough to take in part of the neighbours' states, so its weight in the filled states can be too high.", "The remaining notes are on the crystal's structure and ground state.", "Ho is calculated as trivalent, with its 4f electrons held in the core, so their moment and levels are left out. Its PAW file is pslibrary's, regenerated with an added f projector that was set by agreement with VASP.", "r²SCAN can choose the wrong magnetic order, or give one to a crystal that really has none.", "r²SCAN puts the magnetic metals Cr, Fe and Co too low in energy beside many of their compounds, so this crystal's energy above the hull may be too high."], "caution": "The crystal's structure or ground state is in some doubt; see the notes after the results.", "structure": {"cell": {"a": 12.547, "b": 7.486, "c": 12.506}, "sites": [["Ho", "4a", 0.1078, 0.1127, 0], ["Ho", "4a", 0.1283, 0.6142, 0.3607], ["Ho", "4a", 0.1352, 0.3641, 0.6925], ["Ho", "4a", 0.1345, 0.8642, 0.6958], ["Cr", "4a", 0.1104, 0.614, 0.9927], ["Cr", "4a", 0.1271, 0.116, 0.3638], ["S", "4a", 0.0084, 0.1158, 0.8079], ["S", "4a", 0.028, 0.6142, 0.5551], ["S", "4a", 0.0274, 0.6168, 0.8172], ["S", "4a", 0.0519, 0.1162, 0.5472], ["S", "4a", 0.2091, 0.1129, 0.188], ["S", "4a", 0.2112, 0.6149, 0.1631], ["S", "4a", 0.2251, 0.853, 0.9149], ["S", "4a", 0.2393, 0.3496, 0.908]], "relaxed_in": "r²SCAN", "starting_structure": "a calculated one from the Materials Project"}, "values": {"filled_shells": {"Ho 5d": {"electrons_per_atom": 1.8, "centre_eV": null, "lower_mark_eV": null, "upper_mark_eV": -2.5}, "Cr 3d": {"electrons_per_atom": 4.7, "centre_eV": -2.05, "lower_mark_eV": -4.6, "upper_mark_eV": -0.6}, "S 3p": {"electrons_per_atom": 4.8, "centre_eV": -3.79, "lower_mark_eV": -5.4, "upper_mark_eV": -2.2}}, "shares_within_0.3_eV_of_the_valence_band_top_percent": {"Cr 3d": 65, "S 3p": 21, "Ho 5d": 5, "the rest": 10}, "shares_within_0.3_eV_of_the_conduction_band_bottom_percent": {"Ho 5d": 62, "Cr 3d": 22, "S 3p": 8, "the rest": 8}, "shares_of_the_highest_filled_state_percent": {"Cr 3d": 61, "S 3p": 23, "Ho 5d": 5, "the rest": 11}, "shares_of_the_lowest_empty_state_percent": {"Ho 5d": 67, "Cr 3d": 18, "S 3p": 5, "the rest": 9}}, "ground_state": {"method": "r²SCAN", "program": "our DFT code", "energy_above_hull_meV_per_atom": 24, "magnetic_order_without_4f_moments": "antiferromagnetic"}, "notes_on_the_results": {"notes": ["Part of Ho 5d lies far down, among the s bands, which pull its lower mark down to −13.4 eV, and can pull its centre too, which comes out at −5.21 eV, so neither is given as a value.", "The remaining notes are on the crystal's structure and ground state.", "Without a U, the gap in r²SCAN of a compound with moments on an open d shell can be several times too narrow."]}, "run_times": {"this_property": ["Our DFT code, r²SCAN single point with density of states (56 atoms, 36 k-points, 200-point k-mesh for the density of states, spin-polarised): 27 min on 16 vCPUs (AMD EPYC)."]}}